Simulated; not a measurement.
{"formula": "BaIr4Bi12", "space_group": "Im-3", "property": "optical response and colour of a metal", "method": {"name": "r²SCAN+rVV10", "program": "dft", "known_error": "In our tests on 21 metals, its reflectance near 633 nm missed the measured one by 4 percentage points in the median, but by 19 to 28 in copper, TiN and AuAl₂, and in an earlier test by 38 in VN."}, "notes": ["The spectrum is that of independent particles, without local fields or spin–orbit coupling. The free electrons' damping isn't calculated, but taken as 0.1 eV. The transitions between bands are smeared by 0.1 eV, and their lifetimes, which would smooth peaks and dips, are left out.", "A reflectance is a flat surface's at normal incidence, and the colour is that of its mirror reflection in daylight. They and ε are means over polarisations. The film is free-standing and has that mean ε, and the sunlight is AM1.5G. The sphere is far smaller than the wavelength, and a value for a range is a mean over photon energy.", "The lowest plasmon is taken as the first energy at which ε₁ rises through zero with an ε₂ under 2, or under 5 if that zero is sharp. The strongest peak of energy loss can lie far higher. Over 8 eV ε₁ often grazes zero, so the plasmon can be many eV wide, and another zero could have counted. Its energy hasn't been tested against measurement."], "structure": {"cell": {"a": 9.787}, "sites": [["Ba", "2a", 0, 0, 0], ["Ir", "8c", 0.25, 0.25, 0.25], ["Bi", "24g", 0, 0.1593, 0.3386]], "relaxed_in": "r²SCAN+rVV10", "starting_structure": "a calculated one from the Alexandria database"}, "values": {"unscreened_plasma_energy_of_free_electrons_eV": 2.46, "lowest_plasmon_eV": 13.82, "interband_onset_eV": null, "reflectance_percent": {"450 nm": 59, "550 nm": 59, "633 nm": 59, "650 nm": 58}, "permittivity_at_633_nm": {"ε1": 6.9, "ε2": 33}, "interband_ε2": {"0.5 eV": 25, "0.75 eV": 15, "1 eV": 19, "1.25 eV": 28, "1.5 eV": 36, "2 eV": 33, "3 eV": 17, "5 eV": 7.5}, "colour_CIELAB": {"L*": 81, "a*": -1, "b*": 0, "C*": 1}, "sunlight_absorbed_by_an_opaque_piece_percent": 43, "daylight_through_a_10_nm_film_percent": 14, "absorption_of_a_small_sphere_in_water_um2_per_um3": {"400 to 700 nm": 11, "700 to 1350 nm": 2.8}, "mean_interband_ε2_from_800_to_2500_nm": 23}, "ground_state": {"method": "r²SCAN+rVV10", "program": "dft", "energy_above_hull_meV_per_atom": 0, "magnetic_order": "none"}, "notes_on_the_results": {"notes": ["The mean ε₁ first rises through zero at 0.61 eV, but with an ε₂ of 18 that is too damped to count as a plasmon. The lowest zero that is sharp, or has little loss, is the plasmon at 13.82 eV.", "Up to 8 eV, the mean ε₂ of the transitions between bands has a local peak of 37 at 1.6 eV. It is already over 1 at 0.3 eV, the lowest energy that is looked at, so no onset is given. A clear window, in which it stays under 1 just above the plasmon, is looked for only where the plasmon lies under 5 eV.", "The absorption of a small sphere of it in water has no strong, clear peak between 0.5 and 5 eV, but rises to 71 μm² per μm³ by 5 eV. The sphere's plasmon needs ε₁ near −3.5 and a small ε₂."]}, "run_times": {"this_property": ["r²SCAN+rVV10 single point with independent-particle optics (17 atoms, 5×5×5 k-mesh, 284 bands, k·p interpolation between the k-points): 3.0 min on 4 vCPUs (Intel Xeon)."]}}